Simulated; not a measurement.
{"series": "Wet etching by NH₃, with 3 further water molecules: Si–H, with SiH₃ or OSiH₃ on the centre", "what_changes": "the number of OSiH₃ groups on the centre", "about": "These values are gathered from the members' own records, and the series may have further members that aren't given here. A pair of members is compared in the methods that have both. The methods disagree on it if two put it in opposite orders, each by more than any stated margin, and it's otherwise too close to tell if one is within that margin. Signs are counted likewise. A percentage is null where the mean size is within the margin. Agreement between methods doesn't show that they're right.", "quantities": [{"quantity": "the free-energy barrier at 25 °C, in kJ/mol, as the largest rise from the separate reactants, their complex or an intermediate", "methods_and_checks": ["Each cluster is a free molecule, whose name gives the bond that breaks after a dash, or as atoms 1 and 2 of its SMILES, and one step's rate isn't a film's etch rate. The functionals' values are def2-TZVPD single points by PySCF 2.15.1, in SMD water unless another continuum is named, on B3LYP-D4's structures, which a learned potential proposed, and with B3LYP-D4's vibrations. Any CCSD(T) is Psi4 1.11's DLPNO, with MP2's correction to the basis limit and ωB97M-V's solvation. The separate reactants are the cluster alone, and the etchant with its waters, each at 1 mol/L but for water, which is pure. Every method's barrier is along the path whose top is the lowest found by ωB97M-V, though it may start from a minimum beside that path, and every method's highest free energy is on that same path, which needn't be the lowest by the other methods. These calculations missed their check against measurements. ωB97M-V's barriers are 13 kJ/mol (17%) off on average for molecules in water, and order 49 of 53 clearly different pairs rightly, but its differences are about as far off as the measured ones are large. Against films' etch rates it's 27 kJ/mol (30%) off for Si, Ge and their compounds, and 44 (54%) too low for metals' oxides. It orders only 24 of 35 clear pairs of films rightly, and wrongly makes nitride faster than silica in dilute HF, and Ge slower than Si in H₂O₂."], "members": [{"member": "Si(SiH₃)₃–H", "note": "Direct.", "ωB97M-V": 161.5, "PBE0-D3(BJ)": 153.8, "r²SCAN-D4": 157.7, "LC-ωPBE-D3(BJ)": 159.7, "CCSD(T)": 175.5, "ωB97M-V in C-PCM": 172.4}, {"member": "Si(OSiH₃)₃–H", "note": "Associative.", "ωB97M-V": 133.0, "PBE0-D3(BJ)": 127.8, "r²SCAN-D4": 110.3, "LC-ωPBE-D3(BJ)": 128.8, "ωB97M-V in C-PCM": 140.4}], "agreement": {"margin": 4.0, "all methods": {"on_each_member's_sign": {"agree": 2, "disagree": 0}, "on_each_pair's_order": {"agree": 1, "disagree": 0}}, "PBE0-D3(BJ) against ωB97M-V": {"on_each_member's_sign": {"agree": 2, "disagree": 0}, "on_each_pair's_order": {"agree": 1, "disagree": 0}, "mean_difference": -6.45, "mean_absolute_difference_as_percent_of_the_mean_size": 4.4, "mean_absolute_difference_in_changes_between_members_as_percent_of_their_mean_size": 8.8}, "r²SCAN-D4 against ωB97M-V": {"on_each_member's_sign": {"agree": 2, "disagree": 0}, "on_each_pair's_order": {"agree": 1, "disagree": 0}, "mean_difference": -13.3, "mean_absolute_difference_as_percent_of_the_mean_size": 9.0, "mean_absolute_difference_in_changes_between_members_as_percent_of_their_mean_size": 66.3}, "LC-ωPBE-D3(BJ) against ωB97M-V": {"on_each_member's_sign": {"agree": 2, "disagree": 0}, "on_each_pair's_order": {"agree": 1, "disagree": 0}, "mean_difference": -3.0, "mean_absolute_difference_as_percent_of_the_mean_size": 2.0, "mean_absolute_difference_in_changes_between_members_as_percent_of_their_mean_size": 8.4}, "ωB97M-V in C-PCM against ωB97M-V": {"on_each_member's_sign": {"agree": 2, "disagree": 0}, "on_each_pair's_order": {"agree": 1, "disagree": 0}, "mean_difference": 9.15, "mean_absolute_difference_as_percent_of_the_mean_size": 6.2, "mean_absolute_difference_in_changes_between_members_as_percent_of_their_mean_size": 12.3}}}, {"quantity": "the path's highest free energy above the separate reactants at 25 °C, in kJ/mol", "methods_and_checks": ["Each cluster is a free molecule, whose name gives the bond that breaks after a dash, or as atoms 1 and 2 of its SMILES, and one step's rate isn't a film's etch rate. The functionals' values are def2-TZVPD single points by PySCF 2.15.1, in SMD water unless another continuum is named, on B3LYP-D4's structures, which a learned potential proposed, and with B3LYP-D4's vibrations. Any CCSD(T) is Psi4 1.11's DLPNO, with MP2's correction to the basis limit and ωB97M-V's solvation. The separate reactants are the cluster alone, and the etchant with its waters, each at 1 mol/L but for water, which is pure. Every method's barrier is along the path whose top is the lowest found by ωB97M-V, though it may start from a minimum beside that path, and every method's highest free energy is on that same path, which needn't be the lowest by the other methods. These calculations missed their check against measurements. ωB97M-V's barriers are 13 kJ/mol (17%) off on average for molecules in water, and order 49 of 53 clearly different pairs rightly, but its differences are about as far off as the measured ones are large. Against films' etch rates it's 27 kJ/mol (30%) off for Si, Ge and their compounds, and 44 (54%) too low for metals' oxides. It orders only 24 of 35 clear pairs of films rightly, and wrongly makes nitride faster than silica in dilute HF, and Ge slower than Si in H₂O₂."], "members": [{"member": "Si(SiH₃)₃–H", "ωB97M-V": 161.5, "PBE0-D3(BJ)": 153.8, "r²SCAN-D4": 157.7, "LC-ωPBE-D3(BJ)": 159.7, "CCSD(T)": 175.5, "ωB97M-V in C-PCM": 172.4}, {"member": "Si(OSiH₃)₃–H", "ωB97M-V": 133.0, "PBE0-D3(BJ)": 127.8, "r²SCAN-D4": 110.3, "LC-ωPBE-D3(BJ)": 128.8, "ωB97M-V in C-PCM": 140.4}], "agreement": {"margin": 4.0, "all methods": {"on_each_member's_sign": {"agree": 2, "disagree": 0}, "on_each_pair's_order": {"agree": 1, "disagree": 0}}, "PBE0-D3(BJ) against ωB97M-V": {"on_each_member's_sign": {"agree": 2, "disagree": 0}, "on_each_pair's_order": {"agree": 1, "disagree": 0}, "mean_difference": -6.45, "mean_absolute_difference_as_percent_of_the_mean_size": 4.4, "mean_absolute_difference_in_changes_between_members_as_percent_of_their_mean_size": 8.8}, "r²SCAN-D4 against ωB97M-V": {"on_each_member's_sign": {"agree": 2, "disagree": 0}, "on_each_pair's_order": {"agree": 1, "disagree": 0}, "mean_difference": -13.3, "mean_absolute_difference_as_percent_of_the_mean_size": 9.0, "mean_absolute_difference_in_changes_between_members_as_percent_of_their_mean_size": 66.3}, "LC-ωPBE-D3(BJ) against ωB97M-V": {"on_each_member's_sign": {"agree": 2, "disagree": 0}, "on_each_pair's_order": {"agree": 1, "disagree": 0}, "mean_difference": -3.0, "mean_absolute_difference_as_percent_of_the_mean_size": 2.0, "mean_absolute_difference_in_changes_between_members_as_percent_of_their_mean_size": 8.4}, "ωB97M-V in C-PCM against ωB97M-V": {"on_each_member's_sign": {"agree": 2, "disagree": 0}, "on_each_pair's_order": {"agree": 1, "disagree": 0}, "mean_difference": 9.15, "mean_absolute_difference_as_percent_of_the_mean_size": 6.2, "mean_absolute_difference_in_changes_between_members_as_percent_of_their_mean_size": 12.3}}}, {"quantity": "the free energy of the whole reaction with the neutral reagent, between separate molecules with no explicit water at 25 °C, in kJ/mol", "methods_and_checks": ["Each cluster is a free molecule, whose name gives the bond that breaks after a dash, or as atoms 1 and 2 of its SMILES, and one step's rate isn't a film's etch rate. The functionals' values are def2-TZVPD single points by PySCF 2.15.1, in SMD water unless another continuum is named, on B3LYP-D4's structures, which a learned potential proposed, and with B3LYP-D4's vibrations. Any CCSD(T) is Psi4 1.11's DLPNO, with MP2's correction to the basis limit and ωB97M-V's solvation. The separate reactants are the cluster alone, and the etchant with its waters, each at 1 mol/L but for water, which is pure.", "Against eight measured equilibria, ωB97M-V's net reactions are 28 kJ/mol (109%) too favourable for the four in which HF replaces a borate's OH, and 6 (47%) off on average for the rest."], "members": [{"member": "Si(SiH₃)₃–H", "ωB97M-V": 0.7, "PBE0-D3(BJ)": 4.0, "r²SCAN-D4": -1.9, "LC-ωPBE-D3(BJ)": 1.0, "CCSD(T)": 2.4, "ωB97M-V in C-PCM": -1.6}, {"member": "Si(OSiH₃)₃–H", "ωB97M-V": -41.1, "PBE0-D3(BJ)": -36.5, "r²SCAN-D4": -45.1, "LC-ωPBE-D3(BJ)": -41.0, "CCSD(T)": -38.8, "ωB97M-V in C-PCM": -42.7}], "agreement": {"margin": 4.0, "all methods": {"on_each_member's_sign": {"agree": 1, "disagree": 0, "too_close_to_tell": 1}, "on_each_pair's_order": {"agree": 1, "disagree": 0}}, "PBE0-D3(BJ) against ωB97M-V": {"on_each_member's_sign": {"agree": 1, "disagree": 0, "too_close_to_tell": 1}, "on_each_pair's_order": {"agree": 1, "disagree": 0}, "mean_difference": 3.95, "mean_absolute_difference_as_percent_of_the_mean_size": 18.9, "mean_absolute_difference_in_changes_between_members_as_percent_of_their_mean_size": 3.1}, "r²SCAN-D4 against ωB97M-V": {"on_each_member's_sign": {"agree": 1, "disagree": 0, "too_close_to_tell": 1}, "on_each_pair's_order": {"agree": 1, "disagree": 0}, "mean_difference": -3.3, "mean_absolute_difference_as_percent_of_the_mean_size": 15.8, "mean_absolute_difference_in_changes_between_members_as_percent_of_their_mean_size": 3.3}, "LC-ωPBE-D3(BJ) against ωB97M-V": {"on_each_member's_sign": {"agree": 1, "disagree": 0, "too_close_to_tell": 1}, "on_each_pair's_order": {"agree": 1, "disagree": 0}, "mean_difference": 0.2, "mean_absolute_difference_as_percent_of_the_mean_size": 1.0, "mean_absolute_difference_in_changes_between_members_as_percent_of_their_mean_size": 0.5}, "CCSD(T) against ωB97M-V": {"on_each_member's_sign": {"agree": 1, "disagree": 0, "too_close_to_tell": 1}, "on_each_pair's_order": {"agree": 1, "disagree": 0}, "mean_difference": 2.0, "mean_absolute_difference_as_percent_of_the_mean_size": 9.6, "mean_absolute_difference_in_changes_between_members_as_percent_of_their_mean_size": 1.4}, "ωB97M-V in C-PCM against ωB97M-V": {"on_each_member's_sign": {"agree": 1, "disagree": 0, "too_close_to_tell": 1}, "on_each_pair's_order": {"agree": 1, "disagree": 0}, "mean_difference": -1.95, "mean_absolute_difference_as_percent_of_the_mean_size": 9.3, "mean_absolute_difference_in_changes_between_members_as_percent_of_their_mean_size": 1.7}}}]}